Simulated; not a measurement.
{"material": "amorphous Al₈₁Hf₁₄Zr₅ oxide", "family": "amorphous high-κ oxides", "design": {"base": "Al", "second": "Hf", "second_percent": 14, "third": "Zr", "third_percent": 5, "fourth": null, "fourth_percent": 0, "nitrogen": 0}, "nominal_atomic_percent": {"Al": 31.21, "Hf": 5.39, "O": 61.46, "Zr": 1.93}, "method": "One cell of this glass, which learned potentials quenched from the melt and DFT then relaxed. One cell's values scatter about the glass's. Springs kept the hot anions from pairing. So fast a quench leaves more disorder than a real glass has, and the composition may really crystallise or unmix. VASP then calculated the cells in r²SCAN+rVV10 at one k-point, without spin. A cell counts as relaxed if no force is over 0.15 eV/Å. A learned potential proposes how the ions follow a strain or a field, and directions in which it slides are pinned. That can leave one cell's modulus a fifth too high. The moduli are Voigt's averages, an upper bound. Neighbours are counted within 1.32 times the cation's usual distance to its three nearest anions, and their means are over the cations. The mean bond length averages each kind of bond's median. The formation energy is from the elements' crystals and molecules, whose runs had their own cutoff and k-meshes, with no correction. The electrons' responses are plain r²SCAN's. The spectrum is of independent electrons on a finer mesh, with the empty bands raised by HSE06's shift. Tauc's line is fitted where α is 30,000 to 200,000 per cm, and no gap is given where it ends well below the cells' lowest transitions. The index is at 633 nm, from ε∞ in a finite field, with that spectrum's dispersion.", "check_against_measurements": {"summary": "Against measurements on dense films and bulk glasses of oxides and oxynitrides, this method's mean error, and its root-mean-square error in a change, were: density 1% low and 5% (45 cases); Young's modulus 18% low and 21% (29 cases); index 1% high and 3% (34 cases); dielectric constant κ 3% low and 37% (76 cases); Tauc gap 13% low and 23% (31 cases, and 1 with no value). Over amorphous materials of all sorts, they were 1% high and 2% for 50 bond lengths, and 1% high and 13% for 53 coordination numbers. No formation energy or thermal conductivity was compared.", "properties": {"density": {"bar": "met", "least_change_taken_as_resolved": "12%"}, "Young's modulus": {"bar": "missed, with an error in a change of 21% (23% among films), against a bar of 11% and 64% for predicting no change", "least_change_taken_as_resolved": "26%"}, "refractive index": {"bar": "missed, with an error in a change of 4.1% among films, against a bar of 3.5% and 19% for predicting no change", "least_change_taken_as_resolved": "7%"}, "dielectric constant κ": {"bar": "missed, with an error in a change of 37% (45% among films), against a bar of 15% and 90% for predicting no change", "least_change_taken_as_resolved": "57%"}, "Tauc gap": {"bar": "missed, with an error in a change of 23%, against a bar of 9% and 39% for predicting no change", "least_change_taken_as_resolved": "26%"}, "mean bond length": {"bar": "missed, with an error in a change of 2.7% among films, against a bar of 2% and 22% for predicting no change", "least_change_taken_as_resolved": "4%"}, "mean coordination number": {"bar": "missed, with an error in a change of 13% (15% among films), against a bar of 10% and 69% for predicting no change", "least_change_taken_as_resolved": "17%"}}}, "atoms_in_the_cell": {"Al": 30, "Hf": 5, "O": 59, "Zr": 2}, "density_g_per_cm3": 4.494, "youngs_modulus_gpa": 138.179, "mean_coordination": 4.865, "mean_bond_length_angstrom": 1.884, "formation_energy_ev_per_atom": -3.333, "static_dielectric_constant": 11.817, "refractive_index": 1.794, "tauc_gap_ev": 5.862, "bulk_modulus_gpa": 103.051, "shear_modulus_gpa": 54.123, "electronic_dielectric_constant": 3.157, "hse06_gap_between_levels_at_gamma_ev": 5.592, "failures": [], "structure_from_the_learned_potential": {"cubic_cell_side_angstrom": 10.154, "positions_angstrom": {"Al": [[5.745, 8.999, 0.417], [5.45, 4.405, 2.642], [8.511, 1.143, 5.629], [7.779, 8.303, 5.622], [8.202, 9.813, 8.687], [9.998, 7.288, 1.774], [0.642, 2.413, 7.569], [9.915, 5.445, 9.648], [5.496, 4.235, 9.38], [8.073, 4.974, 7.719], [5.725, 1.723, 4.344], [9.685, 7.976, 7.449], [7.762, 4.82, 1.158], [7.666, 2.062, 2.044], [4.508, 9.087, 3.109], [7.823, 4.135, 4.824], [2.698, 4.857, 8.06], [4.482, 1.555, 1.58], [8.637, 2.539, 9.08], [6.132, 1.628, 7.42], [0.183, 6.411, 4.73], [10.044, 1.456, 0.934], [0.95, 9.119, 10.063], [2.404, 7.403, 6.754], [2.302, 0.728, 3.94], [7.099, 7.496, 2.769], [6.289, 7.324, 8.576], [1.257, 0.051, 6.2], [4.424, 9.548, 5.963], [9.483, 9.789, 3.27]], "Hf": [[2.988, 3.838, 5.143], [5.256, 6.435, 5.638], [2.806, 6.565, 3.313], [2.498, 3.79, 0.936], [3.061, 7.099, 0.071]], "O": [[4.196, 7.719, 4.262], [2.616, 9.186, 9.518], [8.867, 2.693, 4.839], [4.932, 7.643, 9.694], [2.056, 1.13, 7.597], [2.866, 10.101, 5.436], [6.681, 5.877, 2.202], [3.201, 2.052, 0.186], [6.5, 7.551, 6.867], [0.91, 2.763, 1.621], [8.262, 1.578, 0.446], [7.647, 1.26, 8.25], [6.088, 1.453, 2.539], [9.754, 9.063, 9.005], [8.489, 3.622, 2.217], [6.545, 5.572, 8.721], [9.318, 5.057, 4.294], [0.814, 9.923, 4.214], [4.958, 0.287, 7.429], [6.796, 1.656, 5.813], [3.004, 5.675, 1.504], [7.131, 4.998, 6.183], [1.638, 2.285, 4.443], [4.383, 5.223, 3.995], [9.307, 7.348, 5.756], [3.532, 0.477, 2.702], [5.341, 10.013, 4.534], [2.33, 6.587, 8.29], [9.281, 6.321, 8.21], [6.447, 3.549, 3.863], [0.16, 1.922, 9.285], [7.109, 8.684, 9.49], [5.39, 2.829, 8.378], [8.465, 4.245, 9.675], [0.497, 10.001, 1.311], [1.136, 8.6, 6.932], [1.794, 4.599, 3.542], [9.167, 1.284, 2.697], [5.037, 0.398, 0.268], [3.952, 5.137, 6.625], [10.025, 1.105, 6.538], [0.794, 7.103, 3.202], [9.127, 3.456, 7.531], [5.967, 8.673, 2.107], [4.094, 3.251, 2.18], [8.337, 9.161, 7.082], [0.986, 7.418, 0.43], [6.838, 7.329, 4.463], [1.859, 6.412, 5.389], [1.837, 3.696, 6.981], [4.061, 7.942, 6.677], [6.166, 3.926, 0.861], [9.159, 5.978, 1.027], [3.361, 8.066, 1.934], [8.711, 8.294, 2.45], [8.302, 9.803, 4.642], [4.255, 2.417, 5.021], [3.815, 4.765, 9.479], [1.294, 4.609, 9.575]], "Zr": [[3.506, 0.73, 8.876], [0.101, 3.321, 3.461]]}}, "structure_relaxed_by_dft": {"cubic_cell_side_angstrom": 10.148, "positions_angstrom": {"Al": [[5.737, 9.001, 0.412], [5.445, 4.413, 2.65], [8.502, 1.132, 5.645], [7.762, 8.298, 5.624], [8.213, 9.81, 8.685], [9.982, 7.314, 1.767], [0.643, 2.405, 7.566], [9.916, 5.475, 9.657], [5.487, 4.23, 9.383], [8.076, 4.967, 7.728], [5.722, 1.721, 4.344], [9.683, 7.968, 7.435], [7.749, 4.834, 1.148], [7.647, 2.083, 2.041], [4.487, 9.084, 3.101], [7.826, 4.121, 4.834], [2.713, 4.843, 8.052], [4.476, 1.562, 1.581], [8.632, 2.546, 9.074], [6.123, 1.623, 7.418], [0.175, 6.408, 4.719], [10.024, 1.439, 0.929], [0.966, 9.103, 10.055], [2.402, 7.366, 6.725], [2.286, 0.733, 3.935], [7.081, 7.497, 2.767], [6.294, 7.318, 8.579], [1.264, 0.052, 6.206], [4.417, 9.546, 5.959], [9.457, 9.789, 3.272]], "Hf": [[2.989, 3.843, 5.115], [5.252, 6.432, 5.638], [2.808, 6.57, 3.277], [2.489, 3.806, 1.018], [3.067, 7.069, 0.051]], "O": [[4.188, 7.709, 4.241], [2.623, 9.182, 9.504], [8.859, 2.673, 4.836], [4.928, 7.65, 9.679], [2.053, 1.122, 7.596], [2.863, 10.105, 5.428], [6.661, 5.879, 2.197], [3.199, 2.085, 0.2], [6.496, 7.547, 6.871], [0.914, 2.71, 1.631], [8.245, 1.592, 0.443], [7.648, 1.261, 8.235], [6.08, 1.447, 2.538], [9.768, 9.051, 8.989], [8.498, 3.638, 2.197], [6.537, 5.567, 8.723], [9.328, 5.036, 4.299], [0.799, 9.929, 4.207], [4.949, 0.284, 7.429], [6.789, 1.648, 5.813], [3.168, 5.677, 1.505], [7.133, 4.986, 6.192], [1.643, 2.296, 4.456], [4.38, 5.214, 4.005], [9.292, 7.336, 5.747], [3.523, 0.486, 2.704], [5.327, 10.008, 4.528], [2.318, 6.57, 8.271], [9.282, 6.324, 8.202], [6.46, 3.541, 3.855], [0.157, 1.916, 9.284], [7.113, 8.685, 9.493], [5.384, 2.82, 8.384], [8.464, 4.26, 9.66], [0.466, 9.964, 1.311], [1.142, 8.574, 6.901], [1.826, 4.568, 3.4], [9.144, 1.287, 2.691], [5.028, 0.406, 0.271], [3.94, 5.134, 6.619], [10.018, 1.095, 6.542], [0.787, 7.088, 3.188], [9.134, 3.455, 7.524], [5.943, 8.661, 2.1], [4.107, 3.237, 2.215], [8.332, 9.154, 7.079], [0.993, 7.394, 0.428], [6.828, 7.322, 4.461], [1.856, 6.349, 5.364], [1.837, 3.692, 6.995], [4.052, 7.929, 6.655], [6.163, 3.921, 0.865], [9.12, 6.016, 1.018], [3.325, 8.085, 1.92], [8.689, 8.297, 2.461], [8.285, 9.795, 4.647], [4.273, 2.437, 5.051], [3.813, 4.767, 9.47], [1.303, 4.641, 9.649]], "Zr": [[3.506, 0.755, 8.884], [0.087, 3.3, 3.445]]}}, "run_times": ["melt and quench on the learned potential PET-MAD-S 1.6 (with VASP's single points, to correct its pressure), 6 runs (96 to 104 atoms): 2,673 to 6,581 s each on 4 vCPUs (AMD EPYC, Intel Xeon).", "r²SCAN+rVV10 relaxation in VASP, 6 runs (96 to 104 atoms): 238 to 463 s each on 16 vCPUs (AMD EPYC, Intel Xeon).", "r²SCAN response to a field in VASP, 4 runs (96 to 101 atoms): 1,015 to 1,148 s each on 16 vCPUs (AMD EPYC).", "r²SCAN+rVV10 force constants in VASP, 4 runs (96 to 101 atoms): 435 to 530 s each on 16 vCPUs (AMD EPYC, Intel Xeon).", "r²SCAN+rVV10 elastic constants in VASP, 6 runs (96 to 104 atoms): 572 to 1,373 s each on 16 vCPUs (AMD EPYC, Intel Xeon).", "HSE06 levels in VASP, 4 runs (96 to 101 atoms): 77 to 168 s each on 16 vCPUs (AMD EPYC).", "r²SCAN optical spectrum in VASP, 4 runs (96 to 101 atoms): 394 to 507 s each on 16 vCPUs (AMD EPYC)."]}